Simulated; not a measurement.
{"formula": "Th2(BO4)(PO4)", "space_group": "P2_1/c", "property": "band gap", "method": {"name": "HSE06, without phonons or spin–orbit coupling, but for the values that name the coupling", "program": "dft"}, "notes": ["The change that spin–orbit coupling makes to the gap is from HSE06 made self-consistent with it."], "values": {"band_gap_eV": 6.66, "gap_type": "direct", "valence_top_at": "Γ", "conduction_bottom_at": "Γ", "least_direct_gap_eV": 6.66, "band_gap_with_spin_orbit_eV": 6.66, "least_direct_gap_with_spin_orbit_eV": 6.66}, "structure": {"cell": {"a": 8.522, "b": 7.947, "c": 8.269, "beta": 103.49}, "sites": [["Th", "4e", 0.186, 0.1943, 0.0453], ["Th", "4e", 0.2393, 0.6835, 0.9231], ["B", "4e", 0.0317, 0.5586, 0.2165], ["P", "4e", 0.4559, 0.0452, 0.7829], ["O", "4e", 0.0553, 0.1065, 0.6511], ["O", "4e", 0.089, 0.5627, 0.4005], ["O", "4e", 0.1101, 0.6999, 0.1511], ["O", "4e", 0.144, 0.0877, 0.3222], ["O", "4e", 0.3591, 0.5754, 0.6754], ["O", "4e", 0.366, 0.19, 0.844], ["O", "4e", 0.3878, 0.0457, 0.5924], ["O", "4e", 0.4304, 0.6253, 0.3563]], "relaxed_in": "r²SCAN", "starting_structure": "a measured one from the Crystallography Open Database"}, "ground_state": {"method": "r²SCAN", "program": "dft", "energy_above_hull_meV_per_atom": 0, "band_gap_eV": 5.17, "band_gap_with_spin_orbit_eV": 5.07, "magnetic_order": "none"}, "notes_on_the_results": {"on_the_method": {"known_error": "In our tests on 19 crystals other than halides to which it gave over 6 eV, HSE06 missed the measured gap, mostly an edge of absorption, by 0.65 eV on average, and was usually too narrow."}}, "run_times": {"this_property": ["HSE06 single point with band energies, 2 runs (48 atoms): 44 s (8 k-points, bands at 2 k-points) and 57 s (12 k-points, bands at 8 k-points) on 16 vCPUs (AMD EPYC).", "HSE06+SOC single point with band energies (48 atoms, 8 k-points, bands at 2 k-points): 3.4 min on 32 vCPUs (AMD EPYC).", "Together these used 2.2 vCPU-hours."]}}